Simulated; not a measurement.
{"formula": "CdCl2", "space_group": "R-3m", "property": "the electronic and static permittivities, Born charges and optical vibrations at Γ", "method": {"name": "the dielectric response, starting from the crystal as relaxed in PBE0", "program": "our DFT code", "run_in": "PBE0", "as_run": ["Our DFT code calculated the response to a field and the vibrations at Γ by perturbation theory in PBE0, for the relaxed crystal."], "by_quantity": ["birefringence: PBE0, of the electrons alone, at long wavelengths; in size", "refractive index: PBE0, of the electrons alone, at long wavelengths"], "in_general": "Perturbation theory gives the electronic permittivity and, except in most magnets, the Born charges. Where it can't take the ground state's functional, another stands in. Harmonic vibrations give the ions' part. Against measurements, r²SCAN's electronic permittivity was typically 5% off (HSE06's 2%), at worst 31% high or 66% low, and the top frequency 3%. Across 120 crystals, r²SCAN's static permittivity was typically 4% off below 20, and 21% above. Our DFT code gives the electrons' response and force constants. A repeat uses VASP. Our own scripts take slopes where runs give only forces or Berry phases, impose symmetry and sum rules, find the modes, and apply Gonze and Lee's formulas."}, "notes": ["Our DFT code calculated the response to a field and the vibrations at Γ by perturbation theory in PBE0, for the relaxed crystal."], "values": {"electronic_permittivity": 2.78, "static_permittivity": 5.9, "refractive_index": 1.668, "birefringence": 0.218, "lowest_optical_vibration_at_Γ_in_cm⁻¹": 123, "highest_vibration_at_Γ_without_the_longitudinal_shift_in_cm⁻¹": 216, "highest_vibration_at_Γ_with_the_longitudinal_shift_in_cm⁻¹": 231}, "structure": {"cell": {"a": 3.882, "c": 20.088}, "sites": [["Cd", "3a", 0, 0, 0], ["Cl", "6c", 0, 0, 0.2629]], "relaxed_in": "PBE0", "starting_structure": "a measured one from the Crystallography Open Database"}, "notes_on_the_results": {"notes": ["Electronic permittivity ε∞, with the ions held: 3.02 in the plane of a and b and 2.31 along c, with a mean of 2.78. Well below the gap and above the vibrations, the mean gives a refractive index of 1.668, and the birefringence is 0.218, with the lower index for a field along c.", "Born charges in e, as means over directions: Cd +2.23 (principal values +1.33, +2.68 and +2.68), Cl −1.11 (principal values −1.34, −1.34 and −0.66).", "Static permittivity, with the ions free and the cell held: 7.43 in the plane of a and b and 2.84 along c, with a mean of 5.90. Of the 3.12 that the ions add to the mean, 2.94 comes from the vibration at 145 cm⁻¹ (kinetic energy 61% Cl and 39% Cd). The polar vibrations' mean frequency, weighted by what each adds and taken over inverse squares, is 147 cm⁻¹.", "Optical vibrations at Γ, without the longitudinal shift, in cm⁻¹: 123 (×2), 145* (×2), 208*, 216. Those marked * are infrared-active. The lowest one's kinetic energy is 100% Cl, and the highest one's 100% Cl. With the field that a long polar wave brings, the highest frequency in any direction is 231 cm⁻¹, and that vibration's kinetic energy is 61% Cl and 39% Cd."]}, "run_times": {"this_calculation": ["Our DFT code, PBE0 DFPT Γ-point phonons with their ground state (3 atoms, 108 k-points): 40 s on 16 vCPUs (AMD EPYC).", "Our DFT code, PBE0 single point (3 atoms, 32 k-points): 6 s on 16 vCPUs (AMD EPYC).", "Our DFT code, PBE0 DFPT permittivity and Born charges with their ground state, 2 runs (3 atoms): 32 s (32 k-points) and 41 s (108 k-points) on 16 vCPUs (AMD EPYC).", "Together these used 32 vCPU-minutes."]}}